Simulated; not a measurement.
{"formula": "NiPt2S4", "space_group": "Fd-3m", "property": "effective masses", "method": {"name": "r²SCAN without spin–orbit coupling or phonons, as the bare bands' conductivity masses, averaged over each edge's carriers at 300 K", "program": "The DFT code and BoltzTraP2 26.3.1", "known_error": "We have no test on the edges of a gap that may lie between d levels, whose masses depend strongly on the functional."}, "notes": ["The distance to the next band is the least at one k-point, among the states within 0.1 eV of the edge.", "Spin–orbit coupling on its heavy atoms can change the masses markedly.", "Coordinates of k are in the reciprocal axes of the conventional cell."], "caution": "Some of these results are doubtful; see the notes after them.", "values": {"electron_mass_mₑ": 0.41, "electron_density_of_states_mass_mₑ": 1.4, "effective_density_of_conduction_states_at_300_K_per_cm3": 4.2e+19, "conduction_bottom_at": "near k = (0.83, 0, 0)", "distance_to_the_next_conduction_band_eV": 0.12, "hole_mass_mₑ": 1.8, "hole_density_of_states_mass_mₑ": 3.4, "effective_density_of_valence_states_at_300_K_per_cm3": 1.6e+20, "valence_top_at": "Γ", "distance_to_the_next_valence_band_eV": 0.0}, "structure": {"origin_choice": 2, "cell": {"a": 9.801}, "sites": [["Ni", "8a", 0.125, 0.125, 0.125], ["Pt", "16d", 0.5, 0.5, 0.5], ["S", "32e", 0.2548, 0.2548, 0.2548]], "relaxed_in": "r²SCAN", "starting_structure": "a calculated one from the Alexandria database"}, "ground_state": {"method": "r²SCAN", "program": "dft", "energy_above_hull_meV_per_atom": 43, "magnetic_order": "none"}, "notes_on_the_results": {"notes": ["Three bands meet at the valence top, to within 5 meV.", "The gap of these bands, 0.19 eV, is well under HSE06's with spin–orbit coupling, 0.49, but HSE06 can overstate the gaps of such compounds, so either may be the nearer.", "The remaining notes are on the crystal's structure and ground state.", "In r²SCAN, a gap as narrow as this crystal's is often half the real one, or less."]}, "run_times": {"this_property": ["r²SCAN single point with band energies (14 atoms, 5×5×5 k-mesh, bands at 16 k-points): 13 s on 4 vCPUs (AMD EPYC).", "r²SCAN single point with band energies, 5 runs (14 atoms, 5×5×5 k-mesh): from 9 s (bands at 96 k-points) to 16 s (bands at 320 k-points) on 16 vCPUs (AMD EPYC), summing to 57 s.", "BoltzTraP2, band interpolation and Boltzmann transport (14 atoms, 7 bands, 368 irreducible k-points): 11 s on 4 vCPUs (AMD EPYC).", "Together these used 17 vCPU-minutes."]}}